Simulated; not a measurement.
{"formula": "MoTe2", "space_group": "P-6m2", "property": "orbital make-up of the electronic states", "method": {"name": "r²SCAN+rVV10, with Löwdin's projections of the states", "program": "our DFT code", "known_error": "In our tests on 61 crystals, our DFT code and VASP agreed within 0.05 eV on a centre and 1 point on a share nine times in ten, but another choice of orbitals often changes a share by 10 to 60% of itself, and typically moves a centre by 0.1 eV, or by 0.3 for an early metal's d and 0.7 for a metal's p."}, "notes": ["Our DFT code projects the states on free atoms' orbitals, made orthogonal by Löwdin's method, and our own script averages over energy, so counts and shares are approximate.", "A shell's centre is the mean energy of the middle 80% of its filled states, over all its element's atoms, and its marks are the means around their 10% and 90% points. Its count includes its share of the bonds, so a formally empty shell has one too.", "Energies are from the valence-band top, and states are counted down to −17 eV. A shell may have gaps between its marks, so its centre is a mean and needn't be a level. Weight in a distant band can pull a mark far out, and the centre too.", "The shares of the highest filled and the lowest empty state are means over any states that are degenerate with them. Those within 0.3 eV can differ, since a flatter band nearby can outweigh that state.", "The rest of the states lies in shells that aren't named, such as most elements' outer s, or in no orbital, as between the atoms. Most metals' empty p shells aren't projected on, so their neighbours' counts and shares take in part of that weight.", "These states are calculated without spin–orbit coupling, which would split Te 5p.", "The remaining notes are on the crystal's structure and ground state.", "Without spin–orbit coupling, a narrow gap in r²SCAN+rVV10 of a compound of Sb, Te, Hg or Tl can be too wide as well as too narrow.", "With spin–orbit coupling a gap in r²SCAN+rVV10 is usually too narrow, so it needn't be nearer the real one than the gap without."], "values": {"filled_shells": {"Mo 4d": {"electrons_per_atom": 5.4, "centre_eV": -2.19, "lower_mark_eV": -6.0, "upper_mark_eV": -0.4}, "Te 5s": {"electrons_per_atom": 1.8, "centre_eV": -11.22, "lower_mark_eV": -12.3, "upper_mark_eV": -6.9}, "Te 5p": {"electrons_per_atom": 4.1, "centre_eV": -2.93, "lower_mark_eV": -5.0, "upper_mark_eV": -0.9}}, "shares_within_0.3_eV_of_the_valence_band_top_percent": {"Mo 4d": 75, "Te 5p": 22, "Te 5s": 1, "the rest": 3}, "shares_within_0.3_eV_of_the_conduction_band_bottom_percent": {"Mo 4d": 68, "Te 5p": 25, "Te 5s": 1, "the rest": 6}, "shares_of_the_highest_filled_state_percent": {"Mo 4d": 84, "Te 5p": 14, "the rest": 1}, "shares_of_the_lowest_empty_state_percent": {"Mo 4d": 58, "Te 5p": 33, "Te 5s": 2, "the rest": 6}}, "structure": {"cell": {"a": 3.537, "c": 7.83}, "sites": [["Mo", "1a", 0, 0, 0], ["Te", "2h", "1/3", "2/3", 0.2294]], "relaxed_in": "r²SCAN+rVV10", "starting_structure": "a calculated one from the Alexandria database"}, "ground_state": {"method": "r²SCAN+rVV10", "program": "our DFT code", "energy_above_hull_meV_per_atom": 34, "magnetic_order": "none"}, "notes_on_the_results": {"notes": ["The remaining notes are on the crystal's structure and ground state.", "The crystal lies 34 meV per atom above another structure of this formula, a measured one (COD 9009147) in space group P6_3/mmc."]}, "run_times": {"this_property": ["Our DFT code, r²SCAN+rVV10 single point with density of states (3 atoms, 256 k-points, 2,268-point k-mesh for the density of states): 14 s on 4 vCPUs (AMD EPYC)."]}}